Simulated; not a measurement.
{"formula": "AlAs3S5Cl4", "space_group": "P2_1/m", "property": "refractive index and optical absorption", "method": {"name": "r²SCAN+rVV10 by independent particles, moved to HSE06's gap, without excitons, local fields, phonons or spin–orbit coupling", "program": "dft", "known_error": "In our tests on three crystals of molecules or rare-gas atoms the refractive index was 6 to 9% too high, partly because their relaxed cells are denser than the measured ones."}, "notes": ["Local fields, which are strong in a molecule or a molecular ion, would lower the index most along its bonds, and can halve the birefringence.", "The onsets rest on HSE06's gap, which is too narrow in such crystals, and leave out excitons, which lower a real edge and so take back much of that error, or reverse it. In our two tests, that gap lay 0.3 and 0.4 eV above the measured edge of absorption.", "Coordinates of k are in the reciprocal axes of the conventional cell.", "The remaining notes are on the crystal's structure and ground state.", "In a crystal of molecules, the gap in r²SCAN+rVV10 was typically 35 to 45% narrower than by G₀W₀ in our tests."], "values": {"refractive_index_at_long_wavelengths": 2.15, "electronic_permittivity": 4.61, "refractive_index_at_589_nm": 2.24, "refractive_index_at_589_nm_by_polarisation": {"at 35° from a": 2.17, "along b": 2.22, "at 21° from c": 2.34}, "birefringence_at_long_wavelengths": 0.142, "birefringence_at_589_nm": 0.165, "abbe_number": 15, "onset_of_direct_absorption_at_1_per_μm_eV": 3.43, "onset_above_band_gap_eV": 0.3, "onset_of_direct_absorption_at_10_per_μm_eV": 3.76, "direct_absorption_at_589_nm_per_μm": 0, "efficiency_of_an_ideal_solar_cell_0.5_μm_thick_by_direct_absorption_percent": 1.7}, "structure": {"cell": {"a": 6.28, "b": 9.796, "c": 11.435, "beta": 104.16}, "sites": [["Al", "2e", 0.0347, 0.25, 0.2229], ["As", "2e", 0.5306, 0.25, 0.5505], ["As", "4f", 0.4425, 0.5772, 0.1617], ["S", "2e", 0.3803, 0.25, 0.906], ["S", "2e", 0.8293, 0.25, 0.8339], ["S", "2e", 0.8862, 0.25, 0.6693], ["S", "4f", 0.4221, 0.0657, 0.6386], ["Cl", "2e", 0.3768, 0.25, 0.226], ["Cl", "2e", 0.9894, 0.25, 0.4019], ["Cl", "4f", 0.1082, 0.5692, 0.8728]], "relaxed_in": "r²SCAN+rVV10", "starting_structure": "a calculated one from the Materials Project"}, "ground_state": {"method": "r²SCAN+rVV10", "program": "dft", "energy_above_hull_meV_per_atom": 0, "magnetic_order": "none"}, "notes_on_the_results": {"notes": ["Every transition is moved up by 0.69 eV, which makes the least direct gap 3.15 eV, as in HSE06. The band gap in HSE06 is 3.13 eV, and without phonons nothing is absorbed between the two.", "The transition across r²SCAN+rVV10's least direct gap, at the zone-boundary point k = (0.5, 0, 0), is forbidden or nearly so: its Kane energy 2|p|²/m is under 0.01 eV. The first transition at that point whose mean Kane energy is 1 eV or more lies 1.59 eV higher.", "Some polarisation reaches 1 per μm at 3.41 eV, and at 3.64 eV all of them do, a spread of 0.23 eV. The first polarisation lies at 40° from a and the last along b, 90° apart.", "Up to 10 eV, the mean ε₂, smoothed by 0.1 eV, has peaks of 6.6 at 5.8 eV, 5.6 at 6.8 eV and 5.4 at 8.4 eV.", "Sunlight (AM1.5G) offers 1.3 mA/cm² above the band gap of 3.13 eV, of which a film 500 nm thick on a mirror, with no reflection at its front, absorbs 0.7. With only the radiative loss of a perfect absorber with that gap, a film's efficiency would be 1.7%."]}, "run_times": {"this_property": ["HSE06 single point with band energies (26 atoms, 16 k-points, bands at 5 k-points): 33 s on 32 vCPUs (AMD EPYC).", "r²SCAN+rVV10 single point with independent-particle optics (26 atoms, 24 k-points, 12-point k-mesh for the optics, 229 bands, k·p interpolation between the k-points): 61 s on 16 vCPUs (Intel Xeon).", "r²SCAN+rVV10 single point with independent-particle optics (26 atoms, 24 k-points, 1 k-point for the optics, 46 empty bands): 38 s on 16 vCPUs (Intel Xeon).", "Together these used 44 vCPU-minutes."]}}